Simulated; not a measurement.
{"formula": "Na5InS4", "space_group": "P2_1/m", "property": "refractive index and optical absorption", "method": {"name": "r²SCAN by independent particles, moved to HSE06's gap, without excitons, local fields, phonons or spin–orbit coupling", "program": "dft", "known_error": "In our tests on 54 crystals with direct gaps over 1.2 eV, it missed the refractive index measured below the gap by 3% on average, while Abbe numbers were about a quarter too high, and absorption near the edge was often only half the measured."}, "notes": ["The onsets share the error of HSE06's gap. In our tests on 150 semiconductors to which it gave 1 to 4 eV, HSE06 missed the measured gap by 0.3 eV on average, and was up to about 1 eV too narrow in ionic ones.", "The remaining notes are on the crystal's structure and ground state.", "The gap in r²SCAN is typically 20 to 30% too narrow, by our tests."], "values": {"refractive_index_at_long_wavelengths": 1.97, "electronic_permittivity": 3.89, "refractive_index_at_589_nm": 2.06, "refractive_index_at_589_nm_by_polarisation": {"along b": 2.05, "along c": 2.06, "along a": 2.08}, "birefringence_at_long_wavelengths": 0.022, "birefringence_at_589_nm": 0.033, "abbe_number": 14, "onset_of_direct_absorption_at_1_per_μm_eV": 3.14, "onset_above_band_gap_eV": 0.08, "onset_of_direct_absorption_at_10_per_μm_eV": 3.94, "direct_absorption_at_589_nm_per_μm": 0, "efficiency_of_an_ideal_solar_cell_0.5_μm_thick_by_direct_absorption_percent": 3.2}, "structure": {"cell": {"a": 6.77, "b": 8.768, "c": 7.821, "beta": 91.11}, "sites": [["Na", "2a", 0, 0, 0], ["Na", "2e", 0.0261, 0.25, 0.4726], ["Na", "2e", 0.331, 0.25, 0.8393], ["Na", "4f", 0.3436, 0.5202, 0.335], ["In", "2e", 0.6391, 0.25, 0.1765], ["S", "2e", 0.2714, 0.25, 0.1788], ["S", "2e", 0.7596, 0.25, 0.8798], ["S", "4f", 0.233, 0.5187, 0.6716]], "relaxed_in": "r²SCAN", "starting_structure": "a calculated one from the Materials Project"}, "ground_state": {"method": "r²SCAN", "program": "dft", "energy_above_hull_meV_per_atom": 0, "magnetic_order": "none"}, "notes_on_the_results": {"notes": ["Every transition is moved up by 0.46 eV, which makes the least direct gap 3.06 eV, as in HSE06. That is also its band gap.", "The transition across r²SCAN's least direct gap, at Γ, is allowed: its Kane energy 2|p|²/m is 2.27 eV, as a mean over polarisations.", "Some polarisation reaches 1 per μm at 3.07 eV, and at 3.38 eV all of them do, a spread of 0.30 eV. The first polarisation lies perpendicular to the bc plane and the last along c, 90° apart.", "Up to 10 eV, the mean ε₂, smoothed, has peaks of 3.5 at 4.8 eV, 6.1 at 7.0 eV and 5.8 at 7.9 eV.", "Sunlight (AM1.5G) offers 1.6 mA/cm² above the band gap of 3.06 eV, of which a film 500 nm thick on a mirror, with no reflection at its front, absorbs 1.3. With only the radiative loss of a perfect absorber with that gap, a film's efficiency would be 3.2%."]}, "run_times": {"this_property": ["HSE06 single point with band energies (20 atoms, 24 k-points, bands at 5 k-points): 36 s on 16 vCPUs (AMD EPYC).", "r²SCAN single point with independent-particle optics, 2 runs (20 atoms, 40 k-points): 32 s (1 k-point for the optics, 39 empty bands) and 19 min (86 empty bands) on 4 vCPUs (AMD EPYC).", "Together these used 89 vCPU-minutes."]}}